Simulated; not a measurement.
{"formula": "BaTeO4", "space_group": "P2_1/c", "property": "infrared spectrum", "method": {"name": "r²SCAN, from the harmonic vibrations at Γ and the Born charges", "program": "dft", "known_error": "In our tests of r²SCAN on 200 measured infrared and Raman lines of 41 crystals, half of the frequencies were within 1.6% and nine in ten within 7%, soft ones worst, but no intensity was compared with a measurement."}, "notes": ["By symmetry, the optical modes are 18Ag + 18Bg, seen in Raman spectra alone; and 17Au + 16Bu, seen in infrared spectra alone.", "Only a few kinds of bond are examined in naming a mode's motion, so it may also stretch others.", "The lines are at their harmonic, transverse frequencies. Stability away from Γ wasn't calculated. Intensities are areas, averaged over directions and for a mole of the formula as it's written. A relative one has the largest as 100, and is null where symmetry forbids the line. Brackets give the direction of the field that is absorbed. Only the main shares of the kinetic energy are given.", "The values leave out spin–orbit coupling.", "The remaining notes are on the crystal's structure and ground state.", "The gap in r²SCAN is typically 20 to 30% too narrow, by our tests."], "caution": "Some of these results are doubtful; see the notes after them.", "structure": {"cell": {"a": 5.957, "b": 5.045, "c": 14.485, "beta": 110.81}, "sites": [["Ba", "4e", 0.1523, 0.1885, 0.1619], ["Te", "4e", 0.4163, 0.2492, 0.4329], ["O", "4e", 0.1089, 0.1438, 0.3529], ["O", "4e", 0.286, 0.5687, 0.4744], ["O", "4e", 0.3912, 0.0746, 0.5537], ["O", "4e", 0.4911, 0.1303, 0.827]], "relaxed_in": "r²SCAN", "starting_structure": "a measured one from the Crystallography Open Database"}, "values": {"infrared_active_lines": 33, "strongest_line_cm-1": 334, "its_intensity_km_per_mol": 379, "total_intensity_km_per_mol": 3345, "highest_polar_longitudinal_frequency_cm-1": 780, "lines": [{"frequency_cm-1": 43, "symmetry": "Ag", "relative_intensity": null, "raman_active": true, "kinetic_energy": "Ba 75%, O 17%"}, {"frequency_cm-1": 43, "symmetry": "Bu (⊥ b)", "relative_intensity": 0, "raman_active": false, "kinetic_energy": "Te 50%, Ba 29%, O 21%"}, {"frequency_cm-1": 46, "symmetry": "Au (∥ b)", "relative_intensity": 0, "raman_active": false, "kinetic_energy": "Te 49%, Ba 28%, O 22%"}, {"frequency_cm-1": 58, "symmetry": "Bg", "relative_intensity": null, "raman_active": true, "kinetic_energy": "Ba 54%, O 26%, Te 20%"}, {"frequency_cm-1": 76, "symmetry": "Au (∥ b)", "relative_intensity": 13, "raman_active": false, "kinetic_energy": "Ba 52%, Te 29%, O 19%"}, {"frequency_cm-1": 77, "symmetry": "Bg", "relative_intensity": null, "raman_active": true, "kinetic_energy": "Ba 98%"}, {"frequency_cm-1": 87, "symmetry": "Ag", "relative_intensity": null, "raman_active": true, "kinetic_energy": "Ba 77%"}, {"frequency_cm-1": 88, "symmetry": "Bu (⊥ b)", "relative_intensity": 2, "raman_active": false, "kinetic_energy": "Ba 66%, Te 20%"}, {"frequency_cm-1": 96, "symmetry": "Au (∥ b)", "relative_intensity": 0, "raman_active": false, "kinetic_energy": "Ba 52%, Te 36%"}, {"frequency_cm-1": 103, "symmetry": "Au (∥ b)", "relative_intensity": 0, "raman_active": false, "kinetic_energy": "Ba 43%, Te 33%, O 24%"}, {"frequency_cm-1": 106, "symmetry": "Ag", "relative_intensity": null, "raman_active": true, "kinetic_energy": "Ba 77%, Te 17%"}, {"frequency_cm-1": 110, "symmetry": "Bu (⊥ b)", "relative_intensity": 24, "raman_active": false, "kinetic_energy": "Ba 55%, O 25%, Te 20%"}, {"frequency_cm-1": 119, "symmetry": "Bg", "relative_intensity": null, "raman_active": true, "kinetic_energy": "Ba 83%"}, {"frequency_cm-1": 123, "symmetry": "Ag", "relative_intensity": null, "raman_active": true, "kinetic_energy": "Ba 56%, O 36%"}, {"frequency_cm-1": 123, "symmetry": "Au (∥ b)", "relative_intensity": 0, "raman_active": false, "kinetic_energy": "Ba 69%, O 20%"}, {"frequency_cm-1": 126, "symmetry": "Bu (⊥ b)", "relative_intensity": 25, "raman_active": false, "kinetic_energy": "Ba 53%, O 25%, Te 23%"}, {"frequency_cm-1": 129, "symmetry": "Bg", "relative_intensity": null, "raman_active": true, "kinetic_energy": "Ba 56%, O 25%, Te 19%"}, {"frequency_cm-1": 182, "symmetry": "Ag", "relative_intensity": null, "raman_active": true, "kinetic_energy": "O 61%, Te 33%"}, {"frequency_cm-1": 186, "symmetry": "Au (∥ b)", "relative_intensity": 0, "raman_active": false, "kinetic_energy": "O 94%"}, {"frequency_cm-1": 188, "symmetry": "Bg", "relative_intensity": null, "raman_active": true, "kinetic_energy": "O 52%, Te 46%"}, {"frequency_cm-1": 191, "symmetry": "Ag", "relative_intensity": null, "raman_active": true, "kinetic_energy": "O 80%, Te 20%"}, {"frequency_cm-1": 197, "symmetry": "Bu (⊥ b)", "relative_intensity": 6, "raman_active": false, "kinetic_energy": "O 93%"}, {"frequency_cm-1": 199, "symmetry": "Bg", "relative_intensity": null, "raman_active": true, "kinetic_energy": "O 97%"}, {"frequency_cm-1": 215, "symmetry": "Au (∥ b)", "relative_intensity": 2, "raman_active": false, "kinetic_energy": "O 89%"}, {"frequency_cm-1": 218, "symmetry": "Bu (⊥ b)", "relative_intensity": 8, "raman_active": false, "kinetic_energy": "O 89%"}, {"frequency_cm-1": 218, "symmetry": "Ag", "relative_intensity": null, "raman_active": true, "kinetic_energy": "O 50%, Te 47%"}, {"frequency_cm-1": 221, "symmetry": "Bg", "relative_intensity": null, "raman_active": true, "kinetic_energy": "Te 51%, O 46%"}, {"frequency_cm-1": 239, "symmetry": "Ag", "relative_intensity": null, "raman_active": true, "kinetic_energy": "O 60%, Te 36%"}, {"frequency_cm-1": 241, "symmetry": "Bg", "relative_intensity": null, "raman_active": true, "kinetic_energy": "O 53%, Te 45%"}, {"frequency_cm-1": 249, "symmetry": "Au (∥ b)", "relative_intensity": 80, "raman_active": false, "kinetic_energy": "O 82%, Te 15%"}, {"frequency_cm-1": 252, "symmetry": "Bu (⊥ b)", "relative_intensity": 2, "raman_active": false, "kinetic_energy": "O 84%"}, {"frequency_cm-1": 280, "symmetry": "Bg", "relative_intensity": null, "raman_active": true, "kinetic_energy": "O 81%, Te 19%"}, {"frequency_cm-1": 280, "symmetry": "Ag", "relative_intensity": null, "raman_active": true, "kinetic_energy": "O 77%, Te 22%"}, {"frequency_cm-1": 304, "symmetry": "Ag", "relative_intensity": null, "raman_active": true, "kinetic_energy": "O 89%"}, {"frequency_cm-1": 309, "symmetry": "Bg", "relative_intensity": null, "raman_active": true, "kinetic_energy": "O 92%"}, {"frequency_cm-1": 333, "symmetry": "Bu (⊥ b)", "relative_intensity": 10, "raman_active": false, "kinetic_energy": "O 83%, Te 16%"}, {"frequency_cm-1": 334, "symmetry": "Au (∥ b)", "relative_intensity": 100, "raman_active": false, "kinetic_energy": "O 83%, Te 16%"}, {"frequency_cm-1": 354, "symmetry": "Ag", "relative_intensity": null, "raman_active": true, "kinetic_energy": "Te 57%, O 43%"}, {"frequency_cm-1": 355, "symmetry": "Bg", "relative_intensity": null, "raman_active": true, "kinetic_energy": "Te 55%, O 44%"}, {"frequency_cm-1": 375, "symmetry": "Bu (⊥ b)", "relative_intensity": 51, "raman_active": false, "kinetic_energy": "O 86%"}, {"frequency_cm-1": 387, "symmetry": "Au (∥ b)", "relative_intensity": 0, "raman_active": false, "kinetic_energy": "O 94%"}, {"frequency_cm-1": 405, "symmetry": "Ag", "relative_intensity": null, "raman_active": true, "kinetic_energy": "O 95%"}, {"frequency_cm-1": 413, "symmetry": "Au (∥ b)", "relative_intensity": 15, "raman_active": false, "kinetic_energy": "O 98%"}, {"frequency_cm-1": 420, "symmetry": "Bu (⊥ b)", "relative_intensity": 49, "raman_active": false, "kinetic_energy": "O 96%"}, {"frequency_cm-1": 435, "symmetry": "Bg", "relative_intensity": null, "raman_active": true, "kinetic_energy": "O 95%"}, {"frequency_cm-1": 509, "symmetry": "Au (∥ b)", "relative_intensity": 59, "raman_active": false, "kinetic_energy": "O 97%", "motion": "stretches Te–O"}, {"frequency_cm-1": 509, "symmetry": "Bu (⊥ b)", "relative_intensity": 8, "raman_active": false, "kinetic_energy": "O 97%", "motion": "stretches Te–O"}, {"frequency_cm-1": 518, "symmetry": "Ag", "relative_intensity": null, "raman_active": true, "kinetic_energy": "O 99%", "motion": "stretches Te–O"}, {"frequency_cm-1": 524, "symmetry": "Bg", "relative_intensity": null, "raman_active": true, "kinetic_energy": "O 98%", "motion": "stretches Te–O"}, {"frequency_cm-1": 534, "symmetry": "Bu (⊥ b)", "relative_intensity": 50, "raman_active": false, "kinetic_energy": "O 92%", "motion": "stretches Te–O"}, {"frequency_cm-1": 545, "symmetry": "Bg", "relative_intensity": null, "raman_active": true, "kinetic_energy": "O 99%", "motion": "stretches Te–O"}, {"frequency_cm-1": 547, "symmetry": "Ag", "relative_intensity": null, "raman_active": true, "kinetic_energy": "O 99%", "motion": "stretches Te–O"}, {"frequency_cm-1": 548, "symmetry": "Au (∥ b)", "relative_intensity": 10, "raman_active": false, "kinetic_energy": "O 90%", "motion": "stretches Te–O"}, {"frequency_cm-1": 572, "symmetry": "Bu (⊥ b)", "relative_intensity": 74, "raman_active": false, "kinetic_energy": "O 80%, Te 20%", "motion": "stretches Te–O"}, {"frequency_cm-1": 578, "symmetry": "Au (∥ b)", "relative_intensity": 53, "raman_active": false, "kinetic_energy": "O 85%, Te 15%", "motion": "stretches Te–O"}, {"frequency_cm-1": 632, "symmetry": "Bu (⊥ b)", "relative_intensity": 68, "raman_active": false, "kinetic_energy": "O 94%", "motion": "stretches Te–O"}, {"frequency_cm-1": 646, "symmetry": "Ag", "relative_intensity": null, "raman_active": true, "kinetic_energy": "O 99%", "motion": "stretches Te–O"}, {"frequency_cm-1": 648, "symmetry": "Bg", "relative_intensity": null, "raman_active": true, "kinetic_energy": "O 99%", "motion": "stretches Te–O"}, {"frequency_cm-1": 663, "symmetry": "Au (∥ b)", "relative_intensity": 0, "raman_active": false, "kinetic_energy": "O 94%", "motion": "stretches Te–O"}, {"frequency_cm-1": 675, "symmetry": "Ag", "relative_intensity": null, "raman_active": true, "kinetic_energy": "O 98%", "motion": "stretches Te–O"}, {"frequency_cm-1": 675, "symmetry": "Bg", "relative_intensity": null, "raman_active": true, "kinetic_energy": "O 98%", "motion": "stretches Te–O"}, {"frequency_cm-1": 697, "symmetry": "Bu (⊥ b)", "relative_intensity": 88, "raman_active": false, "kinetic_energy": "O 90%", "motion": "stretches Te–O"}, {"frequency_cm-1": 700, "symmetry": "Bg", "relative_intensity": null, "raman_active": true, "kinetic_energy": "O 89%", "motion": "stretches Te–O"}, {"frequency_cm-1": 704, "symmetry": "Au (∥ b)", "relative_intensity": 23, "raman_active": false, "kinetic_energy": "O 89%", "motion": "stretches Te–O"}, {"frequency_cm-1": 707, "symmetry": "Ag", "relative_intensity": null, "raman_active": true, "kinetic_energy": "O 89%", "motion": "stretches Te–O"}, {"frequency_cm-1": 740, "symmetry": "Bu (⊥ b)", "relative_intensity": 61, "raman_active": false, "kinetic_energy": "O 95%", "motion": "stretches Te–O"}, {"frequency_cm-1": 770, "symmetry": "Ag", "relative_intensity": null, "raman_active": true, "kinetic_energy": "O 91%", "motion": "stretches Te–O"}, {"frequency_cm-1": 773, "symmetry": "Bg", "relative_intensity": null, "raman_active": true, "kinetic_energy": "O 91%", "motion": "stretches Te–O"}, {"frequency_cm-1": 774, "symmetry": "Au (∥ b)", "relative_intensity": 1, "raman_active": false, "kinetic_energy": "O 89%", "motion": "stretches Te–O"}]}, "ground_state": {"method": "r²SCAN", "program": "dft", "energy_above_hull_meV_per_atom": 0, "magnetic_order": "none"}, "notes_on_the_results": {"notes": ["The second strongest line, at 697 cm⁻¹, is 88% as strong as the strongest, so a small error could make them change places.", "The Born charges, as means over directions and each element's atoms, are 2.76 for Ba, 4.57 for Te and −1.83 for O. A line's dipole needn't follow from the mean Born charges, since their principal values run from 3.55 to 5.54 for Te and from −2.66 to −1.06 for O."]}, "run_times": {"this_property": ["r²SCAN DFPT Γ-point phonons, permittivity and Born charges with their ground state (24 atoms, 24 k-points, further k-points of its own for the field's response): 69 s on 16 vCPUs (AMD EPYC)."]}}